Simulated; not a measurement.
{"formula": "Hf4MoS", "space_group": "C2/m", "property": "relaxed structure and formation energy", "method": {"name": "r²SCAN", "program": "dft", "known_error": "On alloys and other crystals with few anions or none in our tests, it missed measured formation enthalpies by 0.05 eV per atom and volumes by 1.5% on average. Its competing phases and elements may have used any of our builds. Put on one zero, their energies agreed within 0.13 meV per atom in nine of ten, but about one magnetic run in fifty ended in another state."}, "notes": ["A learned potential took the relaxation's first steps, and DFT finished it. No distortion of lower symmetry was looked for, except any that an order of spins or orbitals brings, so the crystal may be unstable against one.", "The values with spin–orbit coupling rest on a further run, with no atom moved. All the others leave it out.", "The hull is built from a list of measured and predicted phases of these elements, in the same method. Most of those were relaxed by a learned potential and then loosely by DFT, which in a few left the potential's cell as it was.", "In our tests the cohesive energies of 22 transition metals missed by 0.4 eV per atom on average, and a compound carries its elements' errors in proportion.", "The states at the Fermi level are averaged over about 0.1 eV.", "A label such as Hf1 counts that element's sites, in the structure's order.", "The formation energy is relative to hcp Hf, bcc Mo and orthorhombic S₈.", "Our list of phases has no other structure of this formula, so none was compared."], "values": {"formation_energy_eV_per_atom": -0.567, "energy_above_hull_meV_per_atom": 59, "cohesive_energy_eV_per_atom": 6.24, "band_gap_eV": 0.0, "states_at_fermi_level_per_eV_per_atom": 0.52, "unenhanced_sommerfeld_coefficient_mJ_per_K2_per_mol_of_atoms": 1.23, "density_g_per_cm3": 11.66, "volume_Å3_per_atom": 19.98, "magnetic_order": "none", "formation_energy_with_spin_orbit_eV_per_atom": -0.567, "band_gap_with_spin_orbit_eV": 0.0, "states_at_fermi_level_with_spin_orbit_per_eV_per_atom": 0.53, "dimensions_of_bonding": 3, "is_polar": false, "nearest_neighbours_Å": {"Hf–S": 2.47, "Hf–Mo": 2.75}, "neighbours": {"Hf1": "1 S at 2.47 Å, 2 Mo at 2.75 Å and 10 Hf at 3.01 to 3.64 Å", "Hf2": "2 S at 2.56 Å (83° apart), 2 Mo at 2.91 Å and 10 Hf at 3.19 to 3.64 Å", "Mo": "8 Hf (4 at 2.75 and 4 at 2.91 Å) [cube]", "S": "6 Hf (2 at 2.47 and 4 at 2.56 Å) [SHf₆ octahedron, angles 83 to 97°]"}, "shortest_distances_of_other_pairs_Å": {"Mo–Mo": 3.41}, "lowest_mixture_of_other_formulas": [{"formula": "Hf2S", "space_group": "P6_3/mmc", "share_of_atoms": 0.5, "formation_energy_eV_per_atom": -1.17, "structure_is_from": "the Materials Project"}, {"formula": "HfMo2", "space_group": "Fd-3m", "share_of_atoms": 0.25, "formation_energy_eV_per_atom": -0.166, "structure_is_from": "the Materials Project"}, {"formula": "Hf", "share_of_atoms": 0.25}], "energy_above_that_mixture_meV_per_atom": 59}, "structure": {"cell": {"a": 11.335, "b": 3.413, "c": 8.121, "beta": 130.24}, "sites": [["Hf", "4i", 0.2611, 0, 0.8577], ["Hf", "4i", 0.4231, 0, 0.6516], ["Mo", "2a", 0, 0, 0], ["S", "2c", 0, 0, 0.5]], "relaxed_in": "r²SCAN", "before_relaxation": {"source": "a calculated one from the Alexandria database", "space_group": "C2/m", "cell": {"a": 11.409, "b": 3.406, "c": 8.148, "beta": 130.19}, "sites": [["Hf", "4i", 0.2608, 0, 0.857], ["Hf", "4i", 0.4228, 0, 0.6529], ["Mo", "2a", 0, 0, 0], ["S", "2c", 0, 0, 0.5]]}}, "notes_on_the_results": {"notes": ["No lower state came from starting with parallel or opposed spins."]}, "run_times": {"relaxation_and_ground_state": ["The learned potential PET-MAD, first guess at the structure, which DFT may not use (6 atoms): 12 s on 4 vCPUs (AMD EPYC).", "r²SCAN single point, 8 runs (6 atoms): from 9 s (300 k-points, light settings) to 38 s (300 k-points, spin-polarised, light settings) on 4 vCPUs (AMD EPYC), summing to 2.7 min.", "r²SCAN single point, 4 runs (12 atoms, 150 k-points, spin-polarised, light settings): 18 to 26 s each on 16 vCPUs (AMD EPYC), summing to 86 s.", "r²SCAN relaxation (6 atoms, 375 k-points, 6 steps): 14 s on 16 vCPUs (AMD EPYC).", "r²SCAN single point with band energies (6 atoms, 375 k-points, bands at 477 k-points): 14 s on 16 vCPUs (AMD EPYC).", "r²SCAN single point with density of states (6 atoms, 180 k-points, 1,440-point k-mesh for the density of states): 12 s on 16 vCPUs (AMD EPYC).", "r²SCAN+SOC single point with density of states (6 atoms, 180 k-points, 1,440-point k-mesh for the density of states): 36 s on 16 vCPUs (AMD EPYC).", "Together these used 55 vCPU-minutes."]}}